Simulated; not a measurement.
{"formula": "BiCuS3", "space_group": "Pnma", "property": "refractive index and optical absorption", "method": {"name": "r²SCAN with spin–orbit coupling, by independent particles, without excitons, local fields or phonons", "program": "dft"}, "notes": ["Optical spectrum by independent particles, in the DFT code with r²SCAN and spin–orbit coupling, on the structure that r²SCAN relaxed, without excitons, local fields or phonons. Each transition is smeared by 0.1 eV, which limits how well an onset is placed.", "Local fields, which are strong in a molecule or a molecular ion, would lower the index most along its bonds, and can halve the birefringence.", "The remaining notes are on the crystal's structure and ground state.", "The ground state's two gaps alone don't show whether spin–orbit coupling has inverted the bands.", "r²SCAN puts Cu's and Ag's filled d levels too high, so such a compound's gap is typically 0.6 to 1.1 eV too narrow, and can close.", "With spin–orbit coupling a gap in r²SCAN is usually too narrow, unless the bands are inverted, so it needn't be nearer the real one than the gap without."], "caution": "Some of these results are doubtful; see the notes after them.", "structure": {"cell": {"a": 6.484, "b": 10.592, "c": 6.609}, "sites": [["Bi", "4a", 0, 0, 0], ["Cu", "4c", 0.1889, 0.25, 0.3977], ["S", "4c", 0.0471, 0.25, 0.0874], ["S", "8d", 0.08, 0.0699, 0.5824]], "relaxed_in": "r²SCAN", "starting_structure": "a calculated one from the Alexandria database"}, "values": {"refractive_index_at_589_nm": null, "onset_of_direct_absorption_at_1_per_μm_eV": null}, "ground_state": {"method": "r²SCAN", "program": "dft", "energy_above_hull_meV_per_atom": 108, "magnetic_order": "none"}, "notes_on_the_results": {"notes": ["Since the spectrum couldn't be moved to HSE06's gap, none of the figures in these notes is given as a value.", "The coupling has inverted r²SCAN's bands, as their symmetry shows, so the gap has closed and opened again. A shift would move such a gap the wrong way. So the spectrum isn't moved to HSE06's gap. r²SCAN's least direct gap is 0.23 eV with the coupling and 0.70 without, and its band gap 0.20 and 0.45.", "Averaged over polarisations, absorption reaches 1 per μm (10⁴ cm⁻¹) at 0.23 eV, which is 0.03 eV above the band gap of 0.20 eV, and 10 per μm at 0.51 eV. At 589 nm (2.10 eV) it is 36 per μm.", "Some polarisation reaches 1 per μm at 0.23 eV, and at 0.34 eV all of them do, a spread of 0.11 eV. By axis, it is first reached at 0.34 eV along a, 0.23 eV along b and 0.23 eV along c.", "Up to 7 eV, the mean ε₂, smoothed by 0.1 eV, has a peak of 21 at 0.6 eV.", "With the ions held, the mean permittivity is 30.10 in the static limit, for a long-wave index of 5.49 and a birefringence of 3.371. At 589 nm the mean refractive index is 3.19 (3.36 along a, 2.99 along b and 3.29 along c), with a birefringence of 0.361. That photon's energy lies above the direct gap, so the index there is the real part of a complex one, and can change fast with the wavelength. The mean index doesn't rise from 656 nm to 486, where it is 3.20 and 2.89, so it has no Abbe number.", "Sunlight (AM1.5G) offers 69.0 mA/cm² above the band gap of 0.20 eV, of which a film 500 nm thick on a mirror, with no reflection at its front, absorbs 68.9. With only the radiative loss of a perfect absorber with that gap, the film's efficiency would be 1.6%.", "Without the coupling, by the same functional and shift, absorption would reach 1 per μm at 0.72 eV, which is 0.27 eV above its band gap of 0.45 eV; the spread between polarisations would be 0.51 eV; at 589 nm the absorption would be 30 per μm and the index 3.34; the film's efficiency would be 10.4%."], "on_the_method": {"known_error": "Our tests don't cover a spectrum that fails its checks."}}, "run_times": {"this_property": ["r²SCAN single point (20 atoms, 24 k-points): 14 s on 4 vCPUs (AMD EPYC).", "HSE06 single point with band energies (20 atoms, 54 k-points, bands at 5 k-points): 20 s on 32 vCPUs (AMD EPYC).", "HSE06 single point (20 atoms, 54 k-points): 28 s on 32 vCPUs (AMD EPYC).", "r²SCAN+SOC single point with band energies (20 atoms, 36 k-points, with a search for the band edges over many further k-points): 30 s on 16 vCPUs (AMD EPYC).", "r²SCAN+SOC ground state and band symmetries (20 atoms, 4×4×4 k-mesh): 3.5 min on 16 vCPUs (AMD EPYC).", "r²SCAN+SOC single point with independent-particle optics (20 atoms, 96 k-points, 768-point k-mesh for the optics, 378 bands): 11 min on 16 vCPUs (AMD EPYC).", "r²SCAN single point with independent-particle optics (20 atoms, 96 k-points, 768-point k-mesh for the optics, 189 bands): 89 s on 16 vCPUs (AMD EPYC).", "r²SCAN single point with independent-particle optics (20 atoms, 72 k-points, 189 bands, k·p interpolation between the k-points): 2.5 min on 4 vCPUs (AMD EPYC).", "Together these used 5.0 vCPU-hours."]}}